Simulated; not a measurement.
{"formula": "NbAs", "space_group": "P-6m2", "property": "electron–phonon coupling and superconductivity", "method": {"name": "Harmonic phonons and their coupling to the electrons by linear response in r²SCAN, without spin–orbit coupling, and then the isotropic Eliashberg equations, with an assumed μ* of 0.13, the conventional value (arXiv:cond-mat/9604124), which we take at the phonons' root mean square energy", "program": "dft", "known_error": "In our tests on 39 superconductors it gave 0.3 to 5.5 times the measured transition temperature, and typically 1.3 times, on 20 its λ was typically 1.5 times the value inferred from experiment, and a few metals that hardly superconduct, or don't, got transitions of up to 12 K."}, "notes": ["The mesh of phonons stands for a supercell 14 Å wide. The electrons' smearing of 0.4 eV, with which the phonons were calculated, can hide a weak charge-density wave. For the sums over the Fermi surface, the phonons and their coupling were interpolated onto a much denser mesh.", "A transition temperature of zero means that none was found down to 0.1 K."], "structure": {"cell": {"a": 3.427, "c": 3.461}, "sites": [["Nb", "1a", 0, 0, 0], ["As", "1d", "1/3", "2/3", 0.5]], "relaxed_in": "r²SCAN", "starting_structure": "a calculated one from the Alexandria database"}, "values": {"electron_phonon_coupling_lambda": 0.08, "lambda_by_the_element_that_moves": {"Nb": 0.04, "As": 0.04}, "three_lowest_branches_share_of_lambda_percent": 59, "most_strongly_coupled_share_of_the_zone_that_gives_half_of_lambda_percent": 9, "superconducting_temperature_K": 0.0, "superconducting_temperature_at_other_mu_star_K": {"0.10": 0, "0.16": 0}, "superconducting_temperature_anisotropic_K": 0.0, "sommerfeld_coefficient_with_phonon_enhancement_mJ_per_K2_per_mol_of_formula_units": 0.93, "states_of_both_spins_at_fermi_level_per_eV_per_atom": 0.18, "plasma_energy_eV": 2.0, "root_mean_square_fermi_speed_1e6_m_per_s": 0.38, "coupling_weighted_logarithmic_mean_phonon_energy_meV": 18, "coupling_weighted_root_mean_square_phonon_energy_meV": 24, "lambda_times_mean_square_phonon_energy_meV2": 46, "phonon_energy_below_which_half_of_lambda_lies_meV": 23, "highest_phonon_energy_meV": 36}, "measured": ["Measured on NbAs (I41md): Sommerfeld coefficient 0.045 mJ/(K² mol of atoms) (give or take 0.01, below 7 K, by thermal relaxation calorimetry, on three single crystals together)."], "ground_state": {"method": "r²SCAN", "program": "dft", "energy_above_hull_meV_per_atom": 6, "magnetic_order": "none"}, "notes_on_the_results": {"notes": ["With an eighth of the points on the mesh for the Fermi surface, λ comes out 5% lower. The density of states on the mesh for the Fermi surface is 4% above the converged one, so λ is probably about as much too high. The figure that is given for the states at the Fermi level is the converged one, and not the mesh's. The phonons' own mesh wasn't refined.", "The remaining notes are on the crystal's structure and ground state.", "The crystal lies 6 meV per atom above another structure of this formula, a measured one (COD 1537320) in space group I4_1md."]}, "run_times": {"this_property": ["r²SCAN single point (2 atoms, 7×7×7 k-mesh): 5 s on 4 vCPUs (AMD EPYC).", "r²SCAN relaxation, 2 runs (2 atoms): 9 s (15×15×15 k-mesh, 3 steps) and 12 s (19×19×19 k-mesh, 2 steps) on 4 vCPUs (AMD EPYC).", "r²SCAN DFPT electron–phonon coupling with its ground state, Boltzmann resistivity and Eliashberg equations (2 atoms, 12×12×12 k-mesh, 4×4×4 q-mesh, 28×28×28 fine k- and q-mesh): 14 min on 16 vCPUs (AMD EPYC).", "Together these used 3.8 vCPU-hours."]}}